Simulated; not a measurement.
{"material": "amorphous Ni₆₀N₂₂Si₉W₉", "nominal_atomic_percent": {"N": 22.0, "Ni": 60.0, "Si": 9.0, "W": 9.0}, "how_its_cells_were_made": "The learned potential PET-MAD-S 1.6 cooled 6 melts of about 100 atoms (starting temperature 2800 to 3500 K) at 62 to 77 K/ps, with its pressure corrected to DFT's, to 45% of their starting temperature, and then to 300 K in a few ps. VASP, in r²SCAN at one k-point, without spin, then relaxed each glass's atoms and volume at 0 K. Springs keep nitrogen atoms from pairing while a cell is hot, so a real melt might lose that nitrogen as gas. So fast a quench leaves more disorder than a real glass has, and the composition may really crystallise or unmix. A quench can leave far fewer Si–N bonds than a sputtered film has.", "cell": "Number 6 of 6. One cell's values scatter about the glass's.", "atoms_in_the_cell": {"N": 22, "Ni": 60, "Si": 9, "W": 9}, "structure": {"method": "A learned potential's quench, relaxed in r²SCAN by VASP.", "cubic_cell_side_angstrom": 10.299, "positions_angstrom": {"N": [[0.92, 1.4, 7.45], [8.18, 7.88, 8.62], [8.2, 5.04, 0.09], [5.48, 0.57, 9.06], [0.26, 6.05, 8.46], [10.23, 3.05, 9.52], [6.27, 3.4, 1.08], [8.47, 0.78, 8.41], [9.35, 3.81, 7.07], [3.83, 2.93, 0.2], [9.09, 7.97, 1.0], [9.58, 0.91, 5.31], [6.52, 3.52, 8.37], [8.89, 9.84, 3.26], [3.09, 6.94, 6.97], [0.5, 4.9, 1.23], [9.53, 0.58, 0.72], [5.64, 7.03, 0.67], [2.62, 3.92, 8.07], [0.23, 9.32, 8.97], [10.1, 8.16, 6.11], [2.09, 0.71, 10.2]], "Ni": [[0.05, 2.15, 4.08], [2.69, 5.08, 6.48], [2.03, 3.07, 2.73], [2.63, 2.14, 7.33], [5.71, 6.01, 3.71], [6.49, 2.72, 6.69], [0.61, 8.09, 1.61], [8.51, 8.06, 2.85], [4.36, 6.31, 1.81], [6.42, 1.86, 2.2], [2.53, 7.28, 3.23], [4.48, 3.79, 7.88], [0.51, 9.6, 3.47], [6.7, 7.65, 9.64], [0.23, 3.11, 1.09], [8.11, 4.17, 5.69], [4.94, 6.93, 7.34], [6.17, 3.47, 4.16], [8.13, 3.5, 1.26], [3.72, 0.26, 9.44], [2.24, 2.95, 5.07], [3.8, 6.83, 5.17], [2.8, 9.47, 2.24], [3.05, 4.48, 9.83], [4.4, 8.49, 0.37], [1.12, 6.1, 10.13], [3.36, 8.83, 6.8], [2.2, 5.26, 1.88], [7.02, 10.02, 3.15], [7.3, 0.26, 6.93], [8.4, 3.72, 8.94], [2.99, 7.27, 8.8], [0.95, 0.7, 1.53], [4.92, 5.97, 9.63], [6.12, 8.06, 2.13], [9.02, 6.7, 5.56], [7.93, 1.7, 4.8], [1.47, 7.28, 5.91], [6.62, 5.49, 1.16], [3.77, 4.61, 3.92], [6.27, 10.16, 0.36], [5.79, 0.87, 4.89], [0.06, 4.5, 3.1], [5.4, 9.15, 8.35], [3.24, 1.45, 1.24], [0.22, 4.36, 5.6], [0.17, 6.9, 3.71], [4.19, 2.06, 3.46], [1.86, 9.09, 9.92], [7.24, 7.92, 7.02], [6.55, 5.27, 7.85], [8.08, 5.62, 3.54], [5.11, 4.85, 5.84], [8.03, 1.53, 10.14], [4.89, 0.99, 7.29], [6.77, 8.0, 4.58], [4.61, 8.9, 3.98], [8.83, 1.24, 2.34], [3.48, 0.55, 5.38], [1.13, 0.52, 5.7]], "Si": [[2.38, 9.0, 4.65], [5.52, 9.24, 6.07], [8.44, 3.37, 3.48], [4.93, 0.06, 2.25], [6.89, 6.08, 5.69], [4.43, 2.68, 5.67], [2.1, 1.02, 3.55], [2.58, 7.37, 0.91], [1.76, 5.39, 4.35]], "W": [[9.33, 1.84, 7.01], [9.21, 6.03, 1.32], [0.39, 1.1, 9.41], [8.81, 9.35, 5.14], [0.71, 4.28, 8.14], [5.62, 2.42, 9.68], [9.95, 7.78, 7.99], [4.52, 3.83, 1.75], [8.72, 9.33, 10.06]]}}, "density": {"method": "The volume that VASP's r²SCAN gave after the learned potential's quench.", "known_error": "Against 31 measured amorphous metals it was 3% high on average, and its root-mean-square error in a change was 9%.", "g_per_cm3": 8.72}, "resistivity": {"method": "Calculated by the Kubo–Greenwood formula, in r²SCAN without spin, by our plane-wave PAW DFT code, at 500 eV on a shifted 3×3×3 mesh. The formula's delta function is broadened to a half-width of 0.1 eV at 1/e of its height. The conductivity is averaged over the axes. The structure is VASP's relaxed one, with no thermal motion, so the temperature enters only by the Fermi function. Spin–orbit coupling, localisation beyond the cell, and a real sample's impurities, voids and surfaces are left out.", "known_error": "It narrowly missed our bar on 93 measured amorphous metals with under 40% of Mn, Fe and Co. It was about 10% low on average, and the root-mean-square error of the logarithm was 26% (32% among films), against 53% for one constant. By a split made afterwards, the 71 that are based on transition metals give 21% against 28%, with 83% of clearly different pairs in the right order, where our bar is 85%. All ten that measure over 300 µΩ cm came out at 0.4 to 0.7 of that. Only one of the 93 held nitrogen, and none was a boride or phosphide of an early transition metal.", "at_300_k_microohm_cm": 183.0, "at_other_broadenings_microohm_cm": {"0.05 eV": 180.0, "0.2 eV": 185.0, "0.4 eV": 183.0}, "notes_on_the_results": {"cautions": ["Among the checked alloys that were calculated at 100 to 200 µΩ cm, one constant did as well as this method (22%), so a small difference from another such alloy may not be real."]}}, "density_of_states": {"method": "Our sums over the same levels, in r²SCAN without spin, by our plane-wave PAW DFT code, each broadened by exp(−x²/s²) with s = 0.15 eV, and counting both spins.", "known_error": "It wasn't checked against measurements. A measured Sommerfeld coefficient is larger than the bare one, by the electrons' coupling to vibrations and spins.", "at_the_fermi_level_per_ev_and_atom": 0.65}, "run_times": ["r²SCAN ground state and Kubo–Greenwood sums in our DFT code (100 atoms): 153 s on 16 vCPUs (AMD EPYC)."]}